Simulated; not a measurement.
{"formula": "Y3IrSe2", "space_group": "Fddd", "property": "electric field gradients and quadrupole couplings", "method": {"name": "r²SCAN", "program": "dft", "known_error": "These runs use's own PAW data, which differ from the ground state's."}, "notes": ["The gradients are for atoms at rest. Vzz is the tensor's principal value of largest size. A coupling is the size of eQVzz/h, for the isotope's tabulated quadrupole moment Q (Stone, IAEA, INDC(NDS)-0833, 2021). A site's number counts its element's sites in the structure's order.", "Spin–orbit coupling is left out, which can move the gradients at and beside Ir. In our tests it moved some heavy elements' by next to nothing, and Bi's in Bi₂Se₃ by over half."], "caution": "Some of these results are doubtful; see the notes after them.", "structure": {"origin_choice": 2, "cell": {"a": 8.301, "b": 11.635, "c": 24.321}, "sites": [["Y", "16e", 0.353, 0.125, 0.125], ["Y", "32h", 0.1129, 0.364, 0.2126], ["Ir", "16g", 0.125, 0.125, 0.0416], ["Se", "16g", 0.125, 0.125, 0.3785], ["Se", "16g", 0.125, 0.125, 0.5446]], "relaxed_in": "r²SCAN", "starting_structure": "a calculated one from the Alexandria database"}, "values": {"sites": {"Y1": {"Vzz_1e21_V_per_m2": -2.24, "asymmetry": 0.58}, "Y2": {"Vzz_1e21_V_per_m2": 2.79, "asymmetry": 0.95}, "Ir": {"Vzz_1e21_V_per_m2": -5.01, "asymmetry": 0.15, "Vzz_axis": "along b (towards a neighbouring Y)", "isotope": "191Ir", "quadrupole_coupling_size_MHz": 98.8, "highest_NQR_line_MHz": 49.6}, "Se1": {"Vzz_1e21_V_per_m2": -2.22, "asymmetry": 0.67}, "Se2": {"Vzz_1e21_V_per_m2": -2.37, "asymmetry": 0.56}}}, "ground_state": {"method": "r²SCAN", "program": "dft", "energy_above_hull_meV_per_atom": 20, "magnetic_order": "none"}, "notes_on_the_results": {"notes": ["At Ir, a coarser mesh of k-points changes the gradient by 11%.", "By Löwdin's projections in the DFT code, Ir's d orbitals hold 8.24 electrons, and dxy + dx²−y² − (dxz + dyz)/2 − dz² is −0.01, with z along the axis of Vzz. These counts move charge from anions to cations, so they compare only between sites with like neighbours, and to about 0.03 electron. A positive imbalance makes Vzz more positive, but uneven p orbitals, which aren't counted, often outweigh it.", "The gradient at Ir is less sure than the known error says.", "At Y1, Y2, Se1 and Se2, a coarser mesh of k-points may change the gradient by up to a quarter, or by 0.04 × 10²¹ V/m² where it is small.", "Where the asymmetry is near 1, Vzz's sign and axis say little."]}, "run_times": {"this_property": ["r²SCAN single point with electric field gradients (24 atoms, 320 k-points): 45 s on 16 vCPUs (Intel Xeon).", "r²SCAN single point with electric field gradients on a coarser k-mesh as a check (24 atoms, 144 k-points): 2.7 min on 4 vCPUs (Intel Xeon).", "r²SCAN single point (24 atoms, 144 k-points): 48 s on 16 vCPUs (Intel Xeon).", "Together these used 35 vCPU-minutes."]}}